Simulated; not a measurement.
{"formula": "CuSnIrS4", "space_group": "Imma", "property": "surface energy and band edges", "of": {"face": "(1 0 1)", "termination": "half a plane of Sn, with Cu at 0.72 Å beneath it as cut"}, "method": {"name": "r²SCAN on a slab, with HSE06 for the band edges that are marked so", "program": "dft", "known_error": "In our tests on ten faces, ionisation energies were on average 0.4 eV off in HSE06 and 0.8 in r²SCAN, and up to 1.1 and 1.7 too low (MgO), and seven faces' affinities 0.3 and 0.4 eV off on average, and up to 0.9 and 1.2; the surface energy is untested."}, "notes": ["The band edges given are the crystal's own.", "The surface stress is rough: in our test on one face of a metal, it went from 0.8 to 1.9 N/m with the mesh and the thickness.", "The cut leaves half of one plane on each side, and a face that ends in a whole plane can have very different values.", "The cut breaks 6.7 Sn–S (2.54 to 2.56 Å) and 4.5 Cu–S (2.36 Å) bonds per nm², for the two new faces together.", "The slab is bare and stoichiometric. A learned potential (PET-OMat) chose its cut and starting positions, from which r²SCAN relaxed it, with its middle held. A reconstruction may have been missed.", "The values leave out spin–orbit coupling.", "The remaining notes are on the crystal's structure and ground state.", "r²SCAN puts Cu's and Ag's filled d levels too high, so such a compound's gap is typically 0.6 to 1.1 eV too narrow, and can close."], "caution": "Some of these results are doubtful; see the notes after them.", "structure": {"cell": {"a": 7.199, "b": 7.225, "c": 10.12}, "sites": [["Cu", "4e", 0, 0.25, 0.6223], ["Sn", "4c", 0.25, 0.25, 0.25], ["Ir", "4a", 0, 0, 0], ["S", "8h", 0, 0.0011, 0.7647], ["S", "8i", 0.2207, 0.25, 0.0003]], "relaxed_in": "r²SCAN", "starting_structure": "a calculated one from the Alexandria database", "slab": {"atoms": 84, "thickness_A": 17.6, "surface_cell": {"a": 7.18, "b": 12.49, "gamma": 89.6}}}, "values": {"surface_energy_J_per_m2": 0.52, "ionisation_energy_eV": 5.03, "electron_affinity_eV": 4.11, "ionisation_energy_hse06_eV": 5.46, "electron_affinity_hse06_eV": 3.92, "work_function_eV": 5.02, "gap_at_face_eV": 0.0, "tensile_surface_stress_averaged_over_directions_N_per_m": 0.0, "outer_atoms_move_out_from_slab_middle_A": {"Sn": 0.19}}, "ground_state": {"method": "r²SCAN", "program": "dft", "energy_above_hull_meV_per_atom": 0, "magnetic_order": "none"}, "notes_on_the_results": {"notes": ["The face has states of its own at the Fermi level. Moments or a larger reconstruction could open a gap and lower the energy.", "The band edges in HSE06 rest on its gap for the crystal, of 1.54 eV. In our tests on eight semiconductors of Ru or Ir, HSE06's gaps were 0.3 eV wider than measured on average, and r²SCAN's were the nearer in six.", "HSE06 was run on a mesh that is coarse for a slab with no gap, so its band edges are less sure.", "Another cut of this face gives 0.52 J/m², as the mean of its two sides."]}, "run_times": {"this_property": ["The learned potential PET-OMat, first guess at the structure, which DFT may not use (14 atoms): 8 s on 4 vCPUs (AMD EPYC).", "The learned potential PET-OMat, screening and relaxations of candidate slabs, 3 runs (at most 128 atoms): from 91 s (1 face) to 7.6 min (12 faces) on 16 vCPUs (AMD EPYC), summing to 12 min.", "r²SCAN single point, 22 runs: from 29 s (56 atoms, 6 k-points, cell with vacuum) to 5.9 min (70 atoms, 48 k-points, cell with vacuum) on 16 vCPUs, summing to 52 min.", "r²SCAN single point, 6 runs: from 24 s (14 atoms, 192 k-points) to 69 s (42 atoms, 6 k-points, cell with vacuum) on 4 vCPUs (Intel Xeon), summing to 4.6 min.", "r²SCAN relaxation in a fixed cell, 15 runs (cell with vacuum): from 26 s (28 atoms, 36 k-points, 5 steps) to 5.5 min (56 atoms, 15 k-points, 6 steps) on 16 vCPUs, summing to 28 min.", "HSE06 single point with band energies (14 atoms, 4×4×4 k-mesh, bands at 2 k-points): 43 s on 16 vCPUs (AMD EPYC).", "r²SCAN single point with band energies (14 atoms, 4×4×4 k-mesh, bands at 1 k-point): 16 s on 4 vCPUs (Intel Xeon).", "r²SCAN single point with band energies (84 atoms, 40 k-points, bands at 17 k-points, cell with vacuum): 5.7 min on 16 vCPUs (Intel Xeon).", "HSE06 single point, 5 runs (cell with vacuum): from 2.2 min (42 atoms, 6 k-points) to 8.8 min (56 atoms, 9 k-points) on 16 vCPUs (Intel Xeon), summing to 25 min.", "Together these used 33 vCPU-hours.", "These runs were for 5 cuts of its faces together."]}}